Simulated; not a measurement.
{"formula": "Zr5Si3", "space_group": "P6_3/mcm", "property": "relaxed structure and ground state", "method": {"name": "rev-vdW-DF2", "program": "VASP 6.6.1", "in_general": "The crystal is relaxed with density functional theory in VASP, a plane-wave PAW code, using rev-vdW-DF2, a nonlocal van der Waals functional, with spin. DFT starts from a learned potential's guess (PET-MAD or PET-OMat) where that lies near the starting structure, and from the starting structure too where the guess goes far. A few collinear magnetic orders are tried wherever a moment survives, and the relaxation keeps the starting symmetry unless such an order lowers it. All this is at 0 K, for perfectly ordered crystals, without zero-point energy, spin–orbit coupling or a Hubbard U. VASP gives the energies, forces and stresses, and our own optimiser moves the atoms and the cell, with the stress corrected for the finite cutoff."}, "values": {"volume_Å3_per_atom": 19.1, "density_g_per_cm3": 5.87, "formation_energy_eV_per_atom": -0.833, "band_gap_eV": 0.0, "magnetic_order": "none"}, "structure": {"cell": {"a": 7.976, "c": 5.547}, "sites": [["Zr", "4d", "1/3", "2/3", 0], ["Zr", "6g", 0.2529, 0, 0.25], ["Si", "6g", 0.6105, 0, 0.25]], "relaxed_in": "rev-vdW-DF2", "starting_structure": "a measured one from the Crystallography Open Database", "before_relaxation": {"space_group": "P6_3/mcm", "cell": {"a": 7.886, "c": 5.558}, "sites": [["Zr", "4d", "1/3", "2/3", 0], ["Zr", "6g", 0.25, 0, 0.25], ["Si", "6g", 0.61, 0, 0.25]]}}, "measured": ["Measured at an unlisted temperature: a = 7.886 Å and c = 5.558 Å (Monatshefte für Chemie 84, 677, 1953; COD 1540890). The relaxed volume is 2.1% larger. In the measured cell, the relaxed fractional coordinates put every atom within 0.03 Å of its measured place."], "notes_on_the_results": {"notes": ["Relaxed Zr₅Si₃: space group P6_3/mcm, 16 atoms in the primitive cell, 19.10 Å³ per atom, 5.87 g/cm³", "Neighbours: Zr1 has 8 Zr (2 at 2.77 and 6 at 3.33 Å) and 6 Si at 2.83 Å. Zr2 has 5 Si (2 at 2.73, 1 at 2.85 and 2 at 2.98 Å) and 10 Zr (4 at 3.33, 4 at 3.43 and 2 at 3.49 Å). Si has 9 Zr at 2.73 to 2.98 Å. The shortest Si–Si distance is 3.29 Å.", "Formation energy: −0.833 eV per atom, from hcp Zr (space group P6_3/mmc) and Si (space group Fd-3m).", "Magnetism: no moments. No lower state came from starting with parallel spins.", "Band gap (rev-vdW-DF2): none, so it is a metal. The density of states at the Fermi level, averaged over about 0.1 eV, is 0.43 per eV per atom."]}, "run_times": {"this_calculation": ["VASP, rev-vdW-DF2 single point, 4 runs (16 atoms): from 80 s (36 k-points, spin-polarised, light settings) to 1.9 min (175 k-points) on 32 vCPUs (AMD EPYC), summing to 6.6 min.", "The learned potential PET-OMat, finite-difference Hessian to precondition DFT's relaxation, 2 runs (16 atoms): 8 to 12 s each on 4 vCPUs (Intel Xeon).", "VASP, rev-vdW-DF2 relaxation, 2 runs (16 atoms): 3.3 min (175 k-points, 3 steps) and 4.4 min (96 k-points, 4 steps) on 32 vCPUs.", "VASP, rev-vdW-DF2 single point with band energies (16 atoms, 175 k-points, bands at 68 k-points): 3.2 min on 32 vCPUs (AMD EPYC).", "Together these used 9.4 vCPU-hours."]}}